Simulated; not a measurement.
{"formula": "CsSb(PO4)2", "space_group": "P-3", "property": "point defect", "of": {"defect": "Cl on O's site", "site": ["O", "2d", "1/3", "2/3", 0.1528]}, "method": {"name": "HSE06 supercell at one k-point, with the atoms held where r²SCAN left them after a search in PBEsol, and corrected for its size", "program": "VASP 6.6.1, with our DFT code for the band gap and the permittivities, and pydefect 0.10.1 for the correction"}, "notes": ["Charges from +1 to −1 were calculated, in a supercell of 48 atoms whose images lie 9.7 Å apart. There, at one mean-value k-point, away from Γ, VASP relaxed twelve defect structures with PBEsol, and then, with r²SCAN, the best at each charge that the defect held. A relaxation stops, often at its first step in the second functional, once it is predicted to gain under 4 meV more in the first or 8 meV in the second, and that gain is counted. One that runs out of steps may have up to 50 meV left. The size correction (after Kumagai and Oba) uses a static permittivity of 6.0 to 6.7 by axis. Of two sites it is on the one that is lowest at a charge of +1, by 1.05 eV in PBEsol. Its other charges were started only there, and on another site its levels may differ.", "VASP then ran HSE06 on three of the defect's structures and on the perfect cell, with the atoms held. Those are the states that were stable in r²SCAN or might become so, and the hybrid hasn't tested any other charge. The valence-band top is the perfect cell's highest level, moved by r²SCAN's step from its k-point to the true top, and the gap of 5.2 eV is HSE06's by our DFT code. These values leave out spin–orbit coupling, which hardly changes the ground state's gap.", "Only the nearest neighbours are listed, so longer bonds may be left out.", "The remaining notes are on the crystal's structure and ground state.", "The gap in r²SCAN is typically 20 to 30% too narrow, by our tests."], "caution": "Some of these results are doubtful; see the notes after them.", "structure": {"cell": {"a": 4.851, "c": 9.269}, "sites": [["Cs", "1a", 0, 0, 0], ["Sb", "1b", 0, 0, 0.5], ["P", "2d", "1/3", "2/3", 0.3123], ["O", "2d", "1/3", "2/3", 0.1528], ["O", "6g", 0.0551, 0.3498, 0.3745]], "relaxed_in": "r²SCAN", "starting_structure": "a measured one from the Crystallography Open Database"}, "values": {"host_band_gap_eV": 5.24, "stable_charges": [1, -1], "transition_levels": [{"charges": "+1/-1", "above_valence_band_eV": 3.38, "below_conduction_band_eV": 1.86}]}, "ground_state": {"method": "r²SCAN", "program": "our DFT code", "energy_above_hull_meV_per_atom": 0, "magnetic_order": "none"}, "notes_on_the_results": {"notes": ["As the Fermi level rises through the gap, the defect's charge goes from +1 to −1. (+1/−1) lies 3.38 eV above the valence-band top and 1.86 eV below the conduction-band bottom. It takes more than one electron at once (negative U), and there the charge 0 lies 0.65 eV higher.", "Counting from the valence-band top, the study from r²SCAN's energies, in the same gap, has (+1/0) at 3.26 eV; (0/−1) unsettled at 3.47 eV. That study's energy at a charge of 0 isn't plain r²SCAN's, whose self-interaction tends to spread a carrier. The trapped electron's energy is taken from its orbital, as calculated in the same structure without that carrier. Not all of that study's levels are settled.", "At a charge of +1, it has 1 P at 2.00 Å, where O had 1 P at 1.48 Å, and lies 0.3 Å off the site. At a charge of −1, it has 1 P at 2.02 Å, where O had 1 P at 1.48 Å, and lies 1.4 Å off the site, and one O atom has moved 1.1 Å towards the defect's site.", "With self-interaction taken out, the study in r²SCAN traps an electron 1.98 eV from the conduction-band bottom, at a charge of 0. Methods can differ by half an eV or more on such a carrier, even on one structure.", "HSE06 often makes so wide a gap too narrow, by a few tenths of an eV or, in the widest, by over 2 eV, so levels may lie further from one edge or both than is given, and one just inside the true gap may be missed."], "on_the_method": {"known_error": "Twenty donors' levels were 0.13 eV from measured ones on average, but the eight deeper than 0.1 eV were 0.3 off and the worst 1.2."}}, "run_times": {"this_property": ["Our DFT code, r²SCAN single point (12 atoms, 75 k-points): 6 s on 4 vCPUs (AMD EPYC).", "Our DFT code, HSE06 single point with band energies (12 atoms, 32 k-points, bands at 1 k-point): 22 s on 16 vCPUs (AMD EPYC).", "Our DFT code, r²SCAN single point with band energies (12 atoms, 144 k-points, bands at 4 k-points): 9 s on 4 vCPUs (AMD EPYC).", "Our DFT code, r²SCAN DFPT Γ-point phonons, permittivity and Born charges with their ground state (12 atoms, 75 k-points, further k-points of its own for the field's response): 21 s on 16 vCPUs (AMD EPYC).", "pydefect, finite-size charge corrections, 17 runs: 2 to 3 s each on 4 vCPUs (AMD EPYC), summing to 42 s.", "Its runs, timed or not, include those on the perfect crystal, and the semilocal search for the defect's structures."]}}